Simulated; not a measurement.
{"formula": "Bi2OS2", "space_group": "P4/nmm", "property": "electric field gradients and quadrupole couplings", "method": {"name": "r²SCAN+rVV10", "program": "dft", "known_error": "In our tests on 74 crystals, 83 quadrupole couplings of various elements lay typically 10% from the measured ones, and within 25% four times in five, though small ones can be far off."}, "notes": ["The gradients are for atoms at rest. Vzz is the tensor's principal value of largest size. A coupling is the size of eQVzz/h, for the isotope's tabulated quadrupole moment Q (Stone, IAEA, INDC(NDS)-0833, 2021, and for Bi arXiv:2503.19488). A site's number counts its element's sites in the structure's order. The gradients are calculated with harder PAW data than usual, which can change the gradients at elements other than Bi by about a tenth.", "Spin–orbit coupling is left out, which can move the gradients at and beside Bi. In our tests it moved some heavy elements' by next to nothing, and Bi's in Bi₂Se₃ by over half.", "The remaining notes are on the crystal's structure and ground state.", "The ground state's two gaps alone don't show whether spin–orbit coupling has inverted the bands.", "Without spin–orbit coupling, the gap in r²SCAN+rVV10 of a compound of Pb, Bi or Po can be far wider than the real one, as it is in PbTe and Bi₂Te₃.", "With spin–orbit coupling a gap in r²SCAN+rVV10 is usually too narrow, unless the bands are inverted, so it needn't be nearer the real one than the gap without."], "values": {"sites": {"Bi1": {"Vzz_1e21_V_per_m2": -9.0, "asymmetry": 0.0, "Vzz_axis": "along c", "isotope": "209Bi", "quadrupole_coupling_size_MHz": 91.9, "highest_NQR_line_MHz": 15.3}, "Bi2": {"Vzz_1e21_V_per_m2": -44.8, "asymmetry": 0.0, "Vzz_axis": "along c (towards a neighbouring S)", "isotope": "209Bi", "quadrupole_coupling_size_MHz": 457, "highest_NQR_line_MHz": 76.2}, "O": {"Vzz_1e21_V_per_m2": -0.99, "asymmetry": 0.0, "isotope": "17O", "quadrupole_coupling_size_MHz": 0.612, "highest_NQR_line_MHz": 0.183}, "S1": {"Vzz_1e21_V_per_m2": -10.9, "asymmetry": 0.0, "isotope": "33S", "quadrupole_coupling_size_MHz": 18.2, "highest_NQR_line_MHz": 9.1}, "S2": {"Vzz_1e21_V_per_m2": 9.08, "asymmetry": 0.0, "isotope": "33S", "quadrupole_coupling_size_MHz": 15.2, "highest_NQR_line_MHz": 7.62}}}, "structure": {"origin_choice": 2, "cell": {"a": 3.948, "c": 13.913}, "sites": [["Bi", "2c", 0.25, 0.25, 0.0898], ["Bi", "2c", 0.25, 0.25, 0.6331], ["O", "2a", 0.75, 0.25, 0], ["S", "2c", 0.25, 0.25, 0.3924], ["S", "2c", 0.25, 0.25, 0.8129]], "relaxed_in": "r²SCAN+rVV10", "starting_structure": "a calculated one from the Materials Project"}, "ground_state": {"method": "r²SCAN+rVV10", "program": "dft", "energy_above_hull_meV_per_atom": 0, "magnetic_order": "none"}, "notes_on_the_results": {"notes": ["By Löwdin's projections, Bi1's p orbital along the axis of Vzz holds 0.61 electrons, and the two across it 0.58 each on average; Bi2's p orbital along the axis of Vzz holds 0.80 electrons, and the two across it 0.72 each on average. These counts move charge from anions to cations, so they compare only between sites with like neighbours, and to about 0.03 electron. So small an imbalance says little about the gradient."]}, "run_times": {"this_property": ["r²SCAN+rVV10 single point with electric field gradients (10 atoms, 196 k-points, 800 eV cutoff): 19 s on 4 vCPUs (AMD EPYC).", "r²SCAN+rVV10 single point (10 atoms, 196 k-points): 8 s on 4 vCPUs (AMD EPYC).", "Together these used 1.8 vCPU-minutes."]}}